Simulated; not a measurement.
{"formula": "Sr2ScGaS5", "space_group": "Cmc2_1", "property": "point defect", "of": {"defect": "Sr vacancy", "site": ["Sr", "4a", 0, 0.1177, 0]}, "method": {"name": "r²SCAN supercell at one k-point, searched from several starting structures in PBEsol, corrected for its size, and set against HSE06's band edges", "program": "VASP 6.6.1, with our DFT code for the band edges and the permittivity, and pydefect 0.10.1 for the correction"}, "notes": ["At a charge of 0 or above, the vacancy's holes can bond the anions around it in many ways. So further starting structures brought those anions together, or moved one towards the empty site. The most promising new structures, if any, were also relaxed in r²SCAN, and count where it finds them clearly lower. A still lower one isn't ruled out.", "The remaining notes are on the crystal's structure and ground state.", "The gap in r²SCAN is typically 20 to 30% too narrow, by our tests."], "caution": "Some of these results are doubtful; see the notes after them.", "values": {"host_band_gap_eV": 2.93, "stable_charges": [2, 0, -2], "further_charges_may_be_stable": true, "transition_levels": [{"charges": "+2/0", "above_valence_band_eV": 0.59, "below_conduction_band_eV": 2.35}, {"charges": "0/-2", "above_valence_band_eV": 0.99, "below_conduction_band_eV": 1.94}], "formation_energy_with_fermi_level_at_valence_band_top_eV": {"+4": null, "+2": 1.0, "+1": 1.81, "0": 2.18, "-2": 4.16}, "formation_energy_with_fermi_level_in_mid_gap_eV": 1.23, "growth_for_these_energies": {"favours_the_defect": "most", "chemical_potentials_from_elements_at_0_K_eV": {"Sr": -4.93}, "in_equilibrium_with": ["the phases into which the crystal would decompose, in its place", "elemental S", "solid SrS from the Materials Project"]}, "opposite_growth": {"chemical_potentials_from_elements_at_0_K_eV": {"Sr": -3.35}, "in_equilibrium_with": ["the phases into which the crystal would decompose, in its place", "elemental Ga", "solid SrS from the Materials Project", "solid SrGa₂S₄ from the Materials Project"], "adds_to_formation_energy_eV": 1.57}}, "structure": {"cell": {"a": 3.861, "b": 17.436, "c": 12.265}, "sites": [["Sr", "4a", 0, 0.1177, 0], ["Sr", "4a", 0, 0.1299, 0.3634], ["Sc", "4a", 0, 0.2101, 0.6566], ["Ga", "4a", 0, 0.4404, 0.2476], ["S", "4a", 0, 0.0502, 0.6421], ["S", "4a", 0, 0.2919, 0.0191], ["S", "4a", 0, 0.3131, 0.3046], ["S", "4a", 0, 0.3509, 0.678], ["S", "4a", 0, 0.4989, 0.9062]], "relaxed_in": "r²SCAN", "starting_structure": "a calculated one from the Alexandria database"}, "ground_state": {"method": "r²SCAN", "program": "our DFT code", "energy_above_hull_meV_per_atom": 13, "magnetic_order": "none"}, "notes_on_the_results": {"notes": ["Charges from +4 to −2 were calculated, in a supercell of 54 atoms whose images lie 10.5 Å apart. There, at one mean-value k-point, away from Γ, VASP relaxed 60 defect structures with PBEsol, and then, with r²SCAN, the best at each charge that the defect held. A relaxation stops, often at its first step in the second functional, once it is predicted to gain under 4 meV more in the first or 8 meV in the second, and that gain is counted. One that runs out of steps may have up to 50 meV left. The size correction (after Kumagai and Oba) uses a static permittivity of 12.9 to 14.4 by axis. Of two sites it is on the one that is lowest at a charge of −2, by 0.13 eV in PBEsol. Its other charges were started only there, and on another site its levels may differ.", "Aligned by the mean electrostatic potential, HSE06's valence-band top lies 0.39 eV below r²SCAN's, and its conduction-band bottom 0.26 eV above r²SCAN's, whose gap is 2.29 eV with the supercell's settings. Unless it is said below, a deep level stays put while those edges move, so its depth changes by that edge's shift.", "The level (+2/0) takes more than one electron at once (negative U), and there the charge +1 lies 0.22 eV higher. The level (0/−2) takes more than one electron at once, but there the charge −1 lies 0.02 eV higher with its hole self-trapped (and its self-interaction taken out), so near that a negative U isn't shown.", "At a charge of −2, its 8 nearest S (at first 2.97 to 3.41 Å away) move about 0.05 Å outwards. At a charge of 0, one S atom nearby moves 1.3 Å towards the site, and then has 1 S at 2.09 Å and 1 Sc at 2.52 Å. At a charge of +2, one S atom nearby moves 2.2 Å towards the site, and then has 2 S at 2.08 Å.", "At a charge of +4 it or the atoms near it can rearrange, but the best such structure that was found didn't come out stable: one S atom nearby moves 1.3 Å, and then has 1 S at 2.10 Å and 1 Ga at 2.27 Å, while 2 other S atoms move 1.2 to 1.3 Å, and 6 atoms have between them formed 3 S–S bonds of 2.09 Å.", "These energies put the crystal 13 meV per atom above its competing phases of other formulas, which is within the functional's error, so it is taken as level with them, which narrows the chemical potentials' range or fixes them.", "The following capture's numbers are only for information, and aren't settled, since one of its two states is never stable. At a charge of −1 the defect can capture an electron from the conduction-band bottom, which frees 1.96 eV. The atoms then move, by 2.8 amu^½ Å in mass-weighted distance, and give 0.58 eV to phonons, so the emission peaks at 1.38 eV. Of that relaxation, 0.19 eV is the correction for the cell's size, mostly for the ions' polarisation beyond it. The motion and its forces are only those within the cell. By the forces that set off that motion, the phonons' mean energy is 28 meV, and so the Huang–Rhys factor is 21. That makes the band 0.30 eV wide at half its height in the cold, and 0.43 eV at 300 K. The two states' parabolas cross 0.82 eV up, which is the classical barrier to capture without light. Any error in HSE06's gap passes into these energies. This capture is at the level (−1/−2), 0.97 eV above the valence-band top and 1.96 eV below the conduction-band bottom. That isn't among the levels above, since the state at a charge of −1 misses being stable by 0.02 eV where it comes nearest. In that state the hole traps itself. 59% of its orbital is on one S, with 21% in all on two more S nearby. The first S's bond to Sc, of 2.42 Å, lengthens by 0.14 Å, and its 3 bonds to Sr, of 2.91 Å, lengthen by between 0.10 and 0.15 Å.", "Where this defect's charge is +4, +2 or +1, an atom has left its site, or a carrier lies some way off, so the defect has no clear centre. The size correction's point charge is then put at whichever of several places, among the defect's parts, makes the correction largest. One point charge describes so extended a defect only roughly, so those energies and their levels are less sure.", "These further numbers aren't settled. A state at a charge of +3 isn't counted, since this method can't put a further, loosely held hole on the same footing as the trapped first one. If it is counted, then by r²SCAN's own states, at +4, +3, +2, +1, 0, −1 and −2, without the trapped one, (+3/+2) lies 0.08 eV above the valence-band top.", "With the Fermi level at the valence-band top, the formation energy is 3.19 eV at a charge of −1. By these runs that charge is never stable.", "With the Fermi level less than 0.85 eV below the conduction-band bottom its energy is below zero, so it would form until it had pushed the Fermi level back.", "Only the nearest neighbours are listed, so longer bonds may be left out. HSE06 often makes so wide a gap too narrow, by a few tenths of an eV or, in the widest, by over 2 eV, so levels may lie further from one edge or both than is given, and one just inside the true gap may be missed. The edges' error also passes into the formation energies of charged states, and of those with a shallow or localised carrier.", "At one or more charges, the potentials at the distant atoms, on which the correction for the supercell's size is aligned, disagree among themselves. So that correction is unusually uncertain there, and the values that it's likeliest to spoil aren't given."], "on_the_method": {"known_error": "This sort of defect wasn't checked systematically, but donors' levels deeper than 0.1 eV were 0.4 eV from measured ones on average, and anion vacancies' 0.6 eV; formation energies were 0.5 eV off for Schottky and Frenkel pairs, nearly all in halides, and a like calculation of neutral oxygen vacancies was 0.8 eV off."}}, "run_times": {"this_property": ["Our DFT code, r²SCAN single point (18 atoms, 24 k-points): 8 s on 4 vCPUs (AMD EPYC).", "Our DFT code, HSE06 single point (18 atoms, 24 k-points): 2.7 min on 16 vCPUs (Intel Xeon).", "Our DFT code, r²SCAN single point with band energies (18 atoms, 81 k-points, bands at 4 k-points): 87 s on 4 vCPUs (Intel Xeon).", "Our DFT code, r²SCAN DFPT Γ-point phonons, permittivity and Born charges with their ground state (18 atoms, 40 k-points, further k-points of its own for the field's response): 88 s on 16 vCPUs (AMD EPYC).", "pydefect, finite-size charge corrections, 56 runs: 2 to 6 s each on 4 vCPUs (AMD EPYC), summing to 2.1 min.", "Its runs, timed or not, include those on the perfect crystal, and any on an element, but not those behind its hull of competing phases."]}}